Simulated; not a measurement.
{"formula": "BiCuPdS3", "space_group": "P2_12_12_1", "property": "surface energy and band edges", "of": {"face": "(1 0 0)", "termination": "Bi, with Cu at 0.48 Å, half a plane of S at 1.69 Å, Bi at 2.49 Å, 2 Pd at 2.85 Å, Cu at 2.97 Å and 6 S at 4.10 Å beneath it as cut"}, "method": {"name": "r²SCAN on a slab, with HSE06 for the band edges that are marked so", "program": "dft", "known_error": "In our tests on ten faces, ionisation energies were on average 0.4 eV off in HSE06 and 0.8 in r²SCAN, and up to 1.1 and 1.7 too low (MgO), and seven faces' affinities 0.3 and 0.4 eV off on average, and up to 0.9 and 1.2; the surface energy is untested."}, "notes": ["The cut isn't flat, but goes round some atoms.", "The slab is bare and stoichiometric. A learned potential (PET-OMat) chose its cut and starting positions, from which r²SCAN relaxed it, with its middle held. A reconstruction may have been missed.", "The remaining notes are on the crystal's structure and ground state.", "r²SCAN puts Cu's and Ag's filled d levels too high, so such a compound's gap is typically 0.6 to 1.1 eV too narrow, and can close."], "caution": "Some of these results are doubtful; see the notes after them.", "values": {"surface_energy_J_per_m2": 0.54, "ionisation_energy_eV": 3.69, "electron_affinity_eV": 3.03, "ionisation_energy_hse06_eV": 4.05, "electron_affinity_hse06_eV": 2.72, "gap_at_face_eV": 0.66, "tensile_surface_stress_averaged_over_directions_N_per_m": 0.1, "outer_atoms_move_out_from_slab_middle_A": {"Bi": -0.17}}, "structure": {"cell": {"a": 4.981, "b": 7.69, "c": 12.779}, "sites": [["Bi", "4a", 0.0724, 0.1201, 0.128], ["Cu", "4a", 0.0239, 0.1192, 0.4371], ["Pd", "4a", 0.0046, 0.6311, 0.7507], ["S", "4a", 0.2279, 0.6342, 0.9148], ["S", "4a", 0.2292, 0.1261, 0.9114], ["S", "4a", 0.2433, 0.3801, 0.7039]], "relaxed_in": "r²SCAN", "starting_structure": "a calculated one from the Open Quantum Materials Database", "slab": {"atoms": 120, "thickness_A": 24.9, "surface_cell": {"a": 7.69, "b": 12.78, "gamma": 90.0}}}, "ground_state": {"method": "r²SCAN", "program": "dft", "energy_above_hull_meV_per_atom": 0, "magnetic_order": "none"}, "notes_on_the_results": {"notes": ["Relaxing forms new Cu–S bonds of 2.49 Å in place of severed ones.", "It moves Cu atoms by up to 1.6 Å, so the values are of a face that has rearranged, and may no longer end as it was cut.", "The cut breaks 6.1 Cu–S (2.27 to 2.28 Å) and 2.0 Bi–S (2.88 Å) bonds per nm², besides 8.1 Bi–Pd (3.25 to 3.28 Å) contacts, for the two new faces together.", "The values leave out spin–orbit coupling, which takes the crystal's gap from 0.66 to 0.58 eV, and can move both band edges.", "Another cut of this face gives 0.47 J/m².", "The remaining notes are on the crystal's structure and ground state.", "The ground state's band edges weren't searched for again with spin–orbit coupling, so its gap with that may be too wide."]}, "run_times": {"this_property": ["The learned potential PET-OMat, first guess at the structure, which DFT may not use (24 atoms): 8 s on 4 vCPUs (Intel Xeon).", "The learned potential PET-OMat, screening and relaxations of candidate slabs, 4 runs: from 60 s (at most 128 atoms, 1 face) to 8.4 min (at most 128 atoms, 15 faces) on 16 vCPUs (AMD EPYC), summing to 14 min.", "r²SCAN relaxation in a fixed cell (24 atoms, 15 k-points, cell with vacuum, 5 steps): 47 s on 4 vCPUs (AMD EPYC 9R45).", "r²SCAN relaxation in a fixed cell, 9 runs (cell with vacuum): from 34 s (48 atoms, 15 k-points, 5 steps) to 10 min (120 atoms, 6 k-points, 5 steps) on 16 vCPUs, summing to 21 min.", "r²SCAN single point, 3 runs (24 atoms): from 36 s (24 k-points, cell with vacuum) to 66 s (72 k-points) on 4 vCPUs, summing to 2.5 min.", "r²SCAN single point, 15 runs: from 14 s (48 atoms, 8 k-points, cell with vacuum) to 4.7 min (120 atoms, 12 k-points, cell with vacuum) on 16 vCPUs, summing to 19 min.", "r²SCAN single point with band energies, 5 runs (cell with vacuum): from 52 s (48 atoms, 24 k-points, bands at 22 k-points) to 5.2 min (120 atoms, 12 k-points, bands at 14 k-points) on 16 vCPUs (AMD EPYC), summing to 15 min.", "r²SCAN single point with band energies, 2 runs (24 atoms, bands at 1 k-point): 23 s (54 k-points) and 24 s (48 k-points) on 4 vCPUs (AMD EPYC).", "HSE06 single point with band energies (24 atoms, 54 k-points, bands at 3 k-points): 96 s on 32 vCPUs (Intel Xeon).", "HSE06 single point, 5 runs (cell with vacuum): from 2.4 min (24 atoms, 12 k-points) to 17 min (72 atoms, 6 k-points) on 16 vCPUs, summing to 45 min.", "Together these used 31 vCPU-hours.", "These runs were for 5 cuts of its faces together."]}}